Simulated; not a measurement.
{"formula": "KNa2CrH6", "space_group": "P2_1/c", "property": "band gap", "method": {"name": "HSE06, without phonons or spin–orbit coupling", "program": "dft", "known_error": "In our tests on 44 magnetic insulators of 3d metals, HSE06 missed the measured gap, mostly an edge of absorption, by 0.7 eV on average, and was usually too wide."}, "notes": ["HSE06 can open a false gap in a magnetic chalcogenide, pnictide or intermetallic compound of V, Cr, Fe, Co or Ni that is really a metal, or make a real gap far too wide: in one of our tests three times the measured one.", "Excitations within a partly filled d shell can absorb light far below this gap.", "The remaining notes are on the crystal's structure and ground state.", "r²SCAN can choose the wrong magnetic order, or give one to a crystal that really has none."], "values": {"band_gap_eV": 4.1, "gap_type": "direct", "valence_top_at": "Γ", "conduction_bottom_at": "Γ", "least_direct_gap_eV": 4.1}, "structure": {"cell": {"a": 5.475, "b": 5.891, "c": 9.642, "beta": 124.41}, "sites": [["K", "2a", 0, 0, 0], ["Na", "4e", 0.2192, 0.0089, 0.7206], ["Cr", "2d", 0.5, 0, 0.5], ["H", "4e", 0.2219, 0.1428, 0.4933], ["H", "4e", 0.232, 0.6929, 0.8585], ["H", "4e", 0.4561, 0.1589, 0.335]], "relaxed_in": "r²SCAN", "starting_structure": "a calculated one from the Alexandria database"}, "ground_state": {"method": "r²SCAN", "program": "dft", "energy_above_hull_meV_per_atom": 36, "band_gap_eV": 2.76, "magnetic_order": "ferromagnetic"}, "notes_on_the_results": {"notes": ["Both edges belong to the minority spin."]}, "run_times": {"this_property": ["HSE06 single point with band energies (20 atoms, 36 k-points, bands at 9 k-points, spin-polarised): 27 s on 16 vCPUs (Intel Xeon)."]}}